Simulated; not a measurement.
{"material": "amorphous Hf₅₀Al₂₅La₂₅ oxynitride with 11% N", "family": "amorphous high-κ oxides", "design": {"base": "Hf", "second": "La", "second_percent": 25, "third": "Al", "third_percent": 25, "fourth": null, "fourth_percent": 0, "nitrogen": 11}, "nominal_atomic_percent": {"Al": 9.4, "Hf": 18.81, "La": 9.4, "N": 6.86, "O": 55.53}, "method": "One cell of this glass, which learned potentials quenched from the melt and DFT then relaxed. One cell's values scatter about the glass's. Springs kept the hot anions from pairing. So fast a quench leaves more disorder than a real glass has, and the composition may really crystallise or unmix. VASP then calculated the cells in r²SCAN+rVV10 at one k-point, without spin. A learned potential proposes how the ions follow a strain or a field, and directions in which it slides are pinned. That can leave one cell's modulus a fifth too high. The moduli are Voigt's averages, an upper bound. Neighbours are counted within 1.32 times the cation's usual distance to its three nearest anions, and their means are over the cations. The mean bond length averages each kind of bond's median. The formation energy is from the elements' crystals and molecules, with no correction. The electrons' responses are plain r²SCAN's. The spectrum is of independent electrons on a finer mesh, with the empty bands raised by HSE06's shift. Tauc's line is fitted where α is 30,000 to 200,000 per cm, and no gap is given where it ends well below the cells' lowest transitions. The index is at 633 nm, from ε∞ in a finite field, with that spectrum's dispersion.", "check_against_measurements": {"summary": "Against measurements on dense films and bulk glasses of oxides and oxynitrides, this method's mean error, and its root-mean-square error in a change, were: density 1% low and 5% (45 cases); Young's modulus 18% low and 21% (29 cases); index 1% high and 3% (34 cases); dielectric constant κ 3% low and 37% (76 cases); Tauc gap 13% low and 23% (31 cases, and 1 with no value). Over amorphous materials of all sorts, they were 1% high and 2% for 50 bond lengths, and 1% high and 13% for 53 coordination numbers. No formation energy or thermal conductivity was compared.", "properties": {"density": {"bar": "met", "least_change_taken_as_resolved": "12%"}, "Young's modulus": {"bar": "missed, with an error in a change of 21% (23% among films), against a bar of 11% and 64% for predicting no change", "least_change_taken_as_resolved": "26%"}, "refractive index": {"bar": "missed, with an error in a change of 4.1% among films, against a bar of 3.5% and 19% for predicting no change", "least_change_taken_as_resolved": "7%"}, "dielectric constant κ": {"bar": "missed, with an error in a change of 37% (45% among films), against a bar of 15% and 90% for predicting no change", "least_change_taken_as_resolved": "57%"}, "Tauc gap": {"bar": "missed, with an error in a change of 23%, against a bar of 9% and 39% for predicting no change", "least_change_taken_as_resolved": "26%"}, "mean bond length": {"bar": "missed, with an error in a change of 2.7% among films, against a bar of 2% and 22% for predicting no change", "least_change_taken_as_resolved": "4%"}, "mean coordination number": {"bar": "missed, with an error in a change of 13% (15% among films), against a bar of 10% and 69% for predicting no change", "least_change_taken_as_resolved": "17%"}}}, "atoms_in_the_cell": {"Al": 9, "Hf": 19, "La": 10, "N": 7, "O": 56}, "density_g_per_cm3": 7.379, "youngs_modulus_gpa": 126.071, "mean_coordination": 5.842, "mean_bond_length_angstrom": 2.181, "formation_energy_ev_per_atom": -3.398, "static_dielectric_constant": 19.796, "refractive_index": 2.069, "tauc_gap_ev": 4.751, "bulk_modulus_gpa": 111.663, "shear_modulus_gpa": 48.052, "electronic_dielectric_constant": 4.141, "hse06_gap_between_levels_at_gamma_ev": 4.761, "failures": [], "structure_from_the_learned_potential": {"cubic_cell_side_angstrom": 11.064, "positions_angstrom": {"Al": [[6.334, 6.578, 8.495], [2.346, 0.643, 3.969], [10.854, 5.942, 7.99], [7.331, 0.694, 3.825], [8.399, 6.01, 6.291], [9.102, 2.114, 9.888], [0.097, 0.363, 0.065], [6.162, 9.523, 2.692], [10.43, 1.184, 3.167]], "Hf": [[6.279, 0.937, 0.337], [4.648, 9.534, 8.204], [4.11, 1.877, 9.102], [5.632, 8.285, 11.057], [10.226, 8.97, 7.825], [1.87, 9.157, 6.142], [1.259, 0.792, 8.383], [8.984, 5.725, 10.032], [1.595, 4.287, 9.504], [1.375, 2.631, 5.855], [7.641, 10.742, 8.307], [9.281, 9.203, 4.837], [9.21, 3.718, 4.383], [3.167, 10.379, 0.682], [4.697, 0.948, 6.145], [10.884, 5.44, 1.845], [6.222, 8.413, 5.664], [8.285, 3.022, 1.566], [0.584, 6.303, 5.003]], "La": [[8.94, 8.791, 0.085], [7.805, 6.72, 2.945], [6.879, 3.414, 7.731], [3.643, 5.692, 6.727], [1.985, 2.711, 1.582], [3.656, 6.711, 2.968], [4.901, 4.617, 10.989], [0.651, 9.052, 2.64], [2.082, 7.782, 9.744], [5.231, 3.433, 3.66]], "N": [[9.454, 6.344, 0.835], [3.312, 1.829, 4.958], [8.68, 1.855, 3.378], [11.031, 8.381, 5.839], [10.153, 7.307, 9.016], [8.039, 7.514, 5.335], [1.864, 2.748, 8.016]], "O": [[10.706, 1.414, 9.743], [10.147, 3.643, 2.311], [1.753, 0.267, 10.504], [6.261, 2.716, 1.416], [4.64, 9.946, 6.05], [9.295, 10.076, 9.249], [4.587, 5.358, 4.563], [7.265, 6.941, 10.166], [3.11, 8.347, 7.579], [10.821, 9.818, 0.601], [5.063, 6.698, 1.044], [5.705, 0.427, 8.068], [1.524, 5.895, 7.991], [3.07, 3.074, 10.431], [6.618, 9.112, 7.613], [8.58, 3.725, 10.566], [4.805, 9.494, 1.508], [0.936, 1.775, 3.843], [7.339, 10.008, 4.259], [6.278, 1.478, 5.031], [2.938, 5.685, 10.065], [1.678, 4.663, 5.382], [0.911, 4.482, 0.434], [5.12, 7.679, 9.169], [2.741, 0.511, 2.253], [10.578, 4.609, 9.106], [5.468, 5.018, 8.695], [5.559, 8.155, 3.748], [7.141, 8.56, 1.531], [10.172, 5.776, 6.413], [8.332, 1.316, 0.24], [2.153, 10.017, 4.362], [7.916, 5.749, 7.994], [6.757, 10.17, 10.283], [9.579, 8.236, 3.05], [10.295, 10.639, 3.814], [2.397, 7.341, 5.242], [2.239, 8.581, 0.99], [0.953, 9.673, 8.186], [1.036, 0.599, 6.438], [4.366, 0.772, 10.901], [4.71, 2.704, 7.282], [5.895, 2.486, 9.863], [10.476, 2.989, 5.641], [11.012, 1.29, 1.498], [7.559, 4.396, 2.88], [10.025, 5.565, 3.863], [6.441, 0.231, 2.325], [8.273, 1.648, 8.423], [3.263, 0.249, 8.097], [7.805, 4.452, 5.627], [8.879, 10.12, 6.71], [3.709, 4.248, 2.101], [1.141, 6.572, 2.956], [5.682, 6.843, 6.733], [3.892, 9.379, 10.118]]}}, "structure_relaxed_by_dft": {"cubic_cell_side_angstrom": 11.063, "positions_angstrom": {"Al": [[6.337, 6.579, 8.497], [2.341, 0.648, 3.963], [10.851, 5.917, 7.988], [7.323, 0.702, 3.834], [8.394, 6.004, 6.292], [9.098, 2.12, 9.882], [0.103, 0.368, 0.049], [6.156, 9.533, 2.699], [10.427, 1.202, 3.154]], "Hf": [[6.286, 0.939, 0.337], [4.654, 9.536, 8.215], [4.096, 1.863, 9.115], [5.645, 8.299, 11.061], [10.219, 8.95, 7.82], [1.889, 9.185, 6.15], [1.252, 0.782, 8.373], [8.981, 5.72, 10.024], [1.578, 4.283, 9.509], [1.371, 2.637, 5.848], [7.652, 10.739, 8.303], [9.292, 9.223, 4.83], [9.209, 3.72, 4.381], [3.166, 10.372, 0.672], [4.681, 0.948, 6.155], [10.872, 5.44, 1.863], [6.228, 8.423, 5.666], [8.286, 3.036, 1.559], [0.582, 6.324, 5.006]], "La": [[8.962, 8.776, 0.11], [7.788, 6.737, 2.967], [6.858, 3.402, 7.734], [3.645, 5.699, 6.734], [1.982, 2.707, 1.569], [3.653, 6.688, 2.96], [4.893, 4.622, 10.991], [0.662, 9.063, 2.651], [2.081, 7.776, 9.738], [5.234, 3.421, 3.667]], "N": [[9.45, 6.346, 0.833], [3.327, 1.841, 4.933], [8.671, 1.86, 3.375], [11.043, 8.388, 5.826], [10.187, 7.295, 9.028], [8.055, 7.523, 5.339], [1.861, 2.731, 8.013]], "O": [[10.701, 1.407, 9.725], [10.146, 3.634, 2.326], [1.762, 0.275, 10.484], [6.26, 2.723, 1.42], [4.625, 9.949, 6.049], [9.292, 10.05, 9.25], [4.608, 5.346, 4.577], [7.268, 6.939, 10.168], [3.117, 8.35, 7.594], [10.855, 9.817, 0.591], [5.095, 6.693, 1.058], [5.706, 0.425, 8.064], [1.52, 5.868, 7.999], [3.063, 3.078, 10.429], [6.627, 9.121, 7.599], [8.569, 3.731, 10.557], [4.808, 9.509, 1.508], [0.937, 1.79, 3.832], [7.331, 10.009, 4.265], [6.275, 1.478, 5.053], [2.933, 5.683, 10.073], [1.668, 4.662, 5.4], [0.889, 4.48, 0.437], [5.14, 7.694, 9.171], [2.705, 0.49, 2.239], [10.563, 4.582, 9.092], [5.465, 5.024, 8.699], [5.57, 8.148, 3.744], [7.145, 8.585, 1.536], [10.168, 5.781, 6.41], [8.334, 1.319, 0.236], [2.158, 10.015, 4.347], [7.917, 5.757, 7.996], [6.746, 10.164, 10.274], [9.582, 8.251, 3.042], [10.298, 10.658, 3.81], [2.399, 7.347, 5.251], [2.254, 8.562, 0.998], [0.947, 9.656, 8.172], [1.086, 0.563, 6.414], [4.371, 0.765, 10.904], [4.695, 2.702, 7.289], [5.89, 2.479, 9.864], [10.465, 2.955, 5.641], [11.006, 1.297, 1.483], [7.564, 4.413, 2.87], [10.024, 5.568, 3.858], [6.424, 0.246, 2.336], [8.265, 1.645, 8.425], [3.27, 0.235, 8.1], [7.8, 4.448, 5.628], [8.882, 10.126, 6.703], [3.69, 4.263, 2.114], [1.14, 6.584, 2.96], [5.693, 6.857, 6.744], [3.893, 9.374, 10.12]]}}, "run_times": ["melt and quench on the learned potential PET-MAD-S 1.6, 6 runs (101 atoms): 5,602 to 10,683 s each on 4 vCPUs (AMD EPYC, Intel Xeon).", "r²SCAN+rVV10 relaxation in VASP, 6 runs (101 atoms): 325 to 2,528 s each on 16 vCPUs (AMD EPYC, Intel Xeon).", "r²SCAN response to a field in VASP, 4 runs (101 atoms): 2,029 to 5,163 s each on 16 vCPUs (AMD EPYC).", "r²SCAN+rVV10 force constants in VASP, 4 runs (101 atoms): 985 to 2,303 s each on 16 vCPUs (AMD EPYC).", "r²SCAN+rVV10 elastic constants in VASP, 6 runs (101 atoms): 1,038 to 3,242 s each on 16 vCPUs (AMD EPYC, Intel Xeon).", "HSE06 levels in VASP, 4 runs (101 atoms): 221 to 452 s each on 16 vCPUs (AMD EPYC, Intel Xeon).", "r²SCAN optical spectrum in VASP, 4 runs (101 atoms): 715 to 845 s each on 16 vCPUs (AMD EPYC, Intel Xeon)."]}